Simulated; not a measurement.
{"formula": "C12H12Cl6Cu2Zr", "space_group": "P2_1/m", "property": "band gap", "method": {"name": "HSE06, without phonons or spin–orbit coupling, but for the values that name the coupling", "program": "dft", "known_error": "In our tests on nine compounds of Cu with an early transition metal, HSE06 was usually too wide, by 0.3 eV on average, and in two such oxides of Ag it was within 0.25."}, "notes": ["Coordinates of k are in the reciprocal axes of the conventional cell.", "The remaining notes are on the crystal's structure and ground state.", "r²SCAN binds monovalent Cu in halides too weakly against divalent Cu and the metal, by 0.3 to 0.5 eV for each Cu atom in our tests against measurement. So it makes the real CuCl, CuBr and CuI unstable, and halides with less Cu too stable."], "values": {"band_gap_eV": 3.11, "gap_type": "indirect", "valence_top_at": "Γ", "conduction_bottom_at": "zone-boundary point k = (0.5, 0, −0.5)", "least_direct_gap_eV": 3.14, "least_direct_gap_at": "zone-boundary point k = (0.5, 0, 0)", "band_gap_with_spin_orbit_eV": 3.09}, "structure": {"cell": {"a": 5.901, "b": 10.97, "c": 13.296, "beta": 93.12}, "sites": [["Zr", "2e", 0.0812, 0.25, 0.2518], ["Cu", "2e", 0.398, 0.25, 0.0713], ["Cu", "2e", 0.7384, 0.25, 0.4235], ["C", "4f", 0.0362, 0.1861, 0.8521], ["C", "4f", 0.1425, 0.6856, 0.4283], ["C", "4f", 0.2255, 0.1222, 0.8879], ["C", "4f", 0.3228, 0.6223, 0.3871], ["C", "4f", 0.4229, 0.1854, 0.9221], ["C", "4f", 0.4969, 0.6862, 0.3455], ["H", "4f", -0.0061, 0.6364, 0.4507], ["H", "4f", 0.1124, 0.6373, 0.1774], ["H", "4f", 0.226, 0.0234, 0.8869], ["H", "4f", 0.3228, 0.5235, 0.3869], ["H", "4f", 0.366, 0.1374, 0.6876], ["H", "4f", 0.4196, 0.6355, 0.0642], ["Cl", "2e", 0.3392, 0.25, 0.4059], ["Cl", "2e", 0.8299, 0.25, 0.0994], ["Cl", "4f", 0.1475, 0.5869, 0.6728], ["Cl", "4f", 0.3165, 0.0895, 0.1739]], "relaxed_in": "r²SCAN+rVV10", "starting_structure": "a measured one from the Crystallography Open Database"}, "ground_state": {"method": "r²SCAN+rVV10", "program": "dft", "energy_above_hull_meV_per_atom": 93, "band_gap_eV": 2.14, "magnetic_order": "none"}, "notes_on_the_results": {"notes": ["The gap with spin–orbit coupling is HSE06's, less the 0.02 eV that the coupling takes from the gap in r²SCAN on this structure.", "The remaining notes are on the crystal's structure and ground state.", "Its volume ends 7% smaller than in the measured structure from which it began. The calculation leaves out thermal and zero-point expansion."]}, "run_times": {"this_property": ["HSE06 single point with band energies (66 atoms, 8 k-points, bands at 5 k-points): 35 s on 32 vCPUs (AMD EPYC).", "r²SCAN single point, 2 runs (66 atoms): 12 s (16 k-points) and 20 s (48 k-points) on 16 vCPUs (AMD EPYC).", "r²SCAN single point with band energies, 2 runs (66 atoms, 16 k-points): 26 s (bands at 50 k-points) and 31 s (bands at 63 k-points) on 16 vCPUs (AMD EPYC).", "r²SCAN+SOC single point with band energies (66 atoms, 16 k-points, with a search for the band edges over many further k-points): 44 s on 16 vCPUs (AMD EPYC).", "Together these used 54 vCPU-minutes.", "Of these, the runs added for a study of the band edges with spin–orbit coupling (methods run: r²SCAN, r²SCAN+SOC) used 35 vCPU-minutes.", "A calculation may also rest on runs that weren't added for it."]}}